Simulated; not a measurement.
{"film": "amorphous silicon oxycarbide with 9% C and no H", "guest": "Re", "charge": "0", "method": "Plane-wave PAW DFT in our DFT code, at Γ, in fixed periodic cells with one added atom of the guest. Many starts were proposed by a learned potential, and r²SCAN found every structure here, with a cutoff of 330 eV, coarse grids and a held total spin. Energies are single points at those structures, with a free spin and the program's search for lower electronic states, in r²SCAN, r²SCAN+rVV10 and PBEsol at 570 eV, and in HSE06 and DD-PBE0 at 510 eV. (The cutoffs are smooth, and the program's warnings quote their upper ends, 10% higher.) Another method may prefer another site, spin or path than r²SCAN's. DD-PBE0 is PBE0 with 1/ε∞ of exact exchange, here 0.39. A full shell with a wide gap was tested for a magnetic state only in r²SCAN. There is no spin–orbit coupling, and no thermal or zero-point term. A cell's highest filled and lowest empty Kohn–Sham levels are given where they lie at the guest, shifted for its images, which can put them outside the gap.", "cells": "The film is modelled by 5 periodic cells, with no surface, which were chosen from 12 for a low energy and a wide gap. Each was built from chosen groups, with no dangling bond, by Wooten, Winer and Weaire's bond switching on our own rough springs, at a chosen 2.3 g/cm³, so its chemistry is assumed, and a deposited film has more defects. The learned potential PET-MAD-S 1.6 then relaxed each, with or without a brief anneal, and kept whichever of 50 or more local disturbances lowered it, and r²SCAN+rVV10 relaxed it to zero stress. This record uses 3 of them.", "check_against_measurements": "This film and charge haven't been checked. In the method's main check, which it missed, singly charged ions' barriers in SiO₂ and As₂Se₃ were about a quarter too low. Six looser comparisons were from 56% too low to 31% too high, and four disputed or doubtful measurements were missed by factors of 2 to 9.", "known_errors": "Cells' barriers scatter by a median 21% of their mean. A missed chain leaves a barrier too high, and a missed site too low. Searched twice as hard from another seed, 11 barriers under 2.8 eV moved by a mean of 7% (37% at worst). Higher ones are usually too high: 11 moved by a mean of 12% (39% at worst), mostly downwards. The RPA, at r²SCAN's structures, differed from 113 full shells' barriers by a mean of 4%, and VASP's r²SCAN from 14 barriers by 1%. In cells four times as large, 9 barriers at charge +1 moved by a mean of 1.4%, and 3 other saddles weren't found again. Real films have rarer and deeper traps, and other defects, than a few small cells do.", "film_alone": {"atoms_in_a_cell": {"Si": 42, "C": 10, "O": 64}, "density_g_per_cm3": 2.38, "r²SCAN_permittivity_at_Γ_as_a_median_of_three_cells": {"static": 4.67, "optical": 2.57}, "gap_at_Γ_eV": {"r²SCAN": 5.34, "r²SCAN+rVV10": 5.29, "PBEsol": 4.69, "HSE06": 6.15, "DD-PBE0": 8.11}}, "definitions": "A cell's barrier is the highest top on the lowest chain of hops found that takes the guest from its lowest site to a site at least 10 Å away, and counts from the lowest site. The search, in r²SCAN, pulled the guest from the low sites in many directions, ran elastic bands between some of them, converged the saddles that mattered, and relaxed to both sides of each. The other methods were run only at the first site and r²SCAN's one or two highest tops, so they can miss their own highest. It's that atom's own barrier, with no field and no other defect. The charge is the whole cell's, and the barrier has no correction for its images. The film's strain energy is that of its atoms as they stand, with the guest taken away, over the untouched film. Its lasting change compares the last site with the first, each emptied and relaxed. Two of the film's atoms count as bonded up to 0.33 Å over their covalent radii's sum, unless both are Si, Ge, B or P and they share two or more N, O or C neighbours. A bond is listed as broken or made only if their distance also changes by over 0.5 Å, and a metal's contacts with metals, Si or Ge aren't listed.", "this_charge's_mean_energy_over_the_stablest_at_mid-gap_eV": {"r²SCAN": 0.0, "HSE06": 0.0}, "mean_barrier_eV": {"r²SCAN": 3.64, "r²SCAN+rVV10": 3.62, "PBEsol": 3.73, "HSE06": 3.66, "DD-PBE0": 3.62}, "methods_spread_percent_of_r²SCAN's": 3, "methods_agree_on_the_cells'_order": false, "rates": {"about": "log₁₀ of the rate a second of such a move, from each method's mean barrier, with an assumed prefactor of 10¹³ a second, no field, and the film and the charge unchanged. An error of 0.2 eV is 1.5 powers of ten at 400 °C.", "100 °C": {"r²SCAN": -36.2, "r²SCAN+rVV10": -35.9, "PBEsol": -37.4, "HSE06": -36.4, "DD-PBE0": -35.9, "r²SCAN's_slowest_and_fastest_cells": [-39.1, -32.9]}, "400 °C": {"r²SCAN": -14.3, "r²SCAN+rVV10": -14.1, "PBEsol": -14.9, "HSE06": -14.4, "DD-PBE0": -14.1, "r²SCAN's_slowest_and_fastest_cells": [-15.9, -12.4]}}, "by_cell": {"cell 1": {"search": "11 paths that a learned potential proposed, 1003 pulls (231 of them drawing together atoms of the film that had lost a bond) and 37 bands met 265 sites and 75 converged saddles, in 30,852 force calls, of which the last 7,851 gained little or nothing.", "barrier_eV": {"r²SCAN": 3.67, "r²SCAN+rVV10": 3.63, "PBEsol": 3.69, "HSE06": 3.7, "DD-PBE0": 3.78, "r²SCAN in VASP 6.6.1": 3.68}, "r²SCAN": {"lowest_site": {"film's_bonds_changed": {"broken": {"Si–C": 2, "Si–O": 1}, "made": {"Si–Si": 1, "Si–O": 1}}, "neighbours_Å": "O 1.93, C 2.23, C 2.27, Si 2.28, Si 2.46, Si 2.63", "guest's_Bader_charge_e": 0.17, "cell's_moment_μB": 1.0, "guest's_Hirshfeld_moment_μB": 0.73, "highest_filled_level": {"over_the_film's_valence_edge_eV": 2.29, "share_on_the_guest": 0.49}, "lowest_empty_level": {"over_the_film's_valence_edge_eV": 3.43, "share_on_the_guest": 0.58}, "film's_strain_energy_eV": 8.43, "atoms_within_3.6_Å_of_the_guest_xyz": "O 1.13 -1.44 -0.63; C -2.09 0.76 0.22; C -0.02 0.79 2.13; Si 1.58 1.65 -0.03; Si -0.01 1.74 -1.74; Si -1.75 0.24 1.95; O -1.43 -1.20 -2.18; O -1.83 -1.41 1.99; O 1.65 2.14 -1.60; O 2.81 1.37 0.98; Si -2.07 2.55 0.00; Si -0.04 2.60 2.02; O 2.27 -1.12 2.15; O -0.65 1.17 -3.13; O 0.08 -3.18 1.27; O 0.98 3.23 0.72; Si -0.68 -0.43 -3.41; Si 1.68 -2.73 -1.42"}, "highest_top": {"distance_from_the_lowest_site_Å": 1.9, "film's_bonds_changed_since_then": {"broken": {"Si–Si": 1, "Si–O": 1}, "made": {"Si–Si": 1, "Si–C": 1}}, "neighbours_Å": "O 2.00, O 2.02, Si 2.23, C 2.23, O 2.29", "guest's_Bader_charge_e": 0.21, "cell's_moment_μB": 1.0, "guest's_Hirshfeld_moment_μB": 0.73, "highest_filled_level": {"over_the_film's_valence_edge_eV": 2.54, "share_on_the_guest": 0.56}, "lowest_empty_level": {"over_the_film's_valence_edge_eV": 4.11, "share_on_the_guest": 0.56}, "film's_strain_energy_eV": 8.4, "atoms_within_3.6_Å_of_the_guest_xyz": "O 1.42 -0.29 1.38; O -0.09 -0.58 -1.94; Si 0.73 1.81 -1.07; C -0.94 1.74 1.03; O -0.82 -2.14 0.05; Si 1.95 1.34 0.89; O -2.83 -0.42 0.57; Si -2.60 1.21 0.56; Si -2.27 -1.89 0.86; Si -0.39 1.38 2.77; O 1.93 2.60 -0.33; Si 0.61 -1.80 -2.69; O 0.01 2.35 -2.40; Si 2.07 -1.54 2.16; O -0.60 -0.15 3.33"}, "hops": [{"top_eV": 3.67, "top_is": "the highest point of a pull or a band, as no saddle converged", "neighbours_at_the_top_Å": "O 2.00, O 2.02, Si 2.23, C 2.23, O 2.29", "next_site_eV": 2.68, "neighbours_there_Å": "C 2.06, O 2.09, O 2.24, O 2.24, Si 2.30, Si 2.42, Si 2.44", "guest_moves_Å": 2.3, "film's_largest_move_Å": 1.7, "lesser_sites_passed": 2}, {"top_eV": 3.38, "neighbours_at_the_top_Å": "C 1.95, O 2.11, Si 2.29, Si 2.35", "next_site_eV": 1.73, "neighbours_there_Å": "C 1.80, O 2.27, Si 2.35, Si 2.37, C 2.39", "guest_moves_Å": 2.1, "film's_largest_move_Å": 2.0, "lesser_sites_passed": 2}, {"top_eV": 2.96, "neighbours_at_the_top_Å": "C 1.94, C 2.12, Si 2.29, Si 2.37", "next_site_eV": 0.89, "neighbours_there_Å": "C 1.81, O 2.34, Si 2.35, Si 2.35, O 2.40, O 2.63", "guest_moves_Å": 3.2, "film's_largest_move_Å": 1.6, "lesser_sites_passed": 4}, {"top_eV": 2.68, "neighbours_at_the_top_Å": "C 2.06, O 2.16, Si 2.25, Si 2.52, O 2.59", "next_site_eV": 1.16, "neighbours_there_Å": "C 1.82, Si 2.33, Si 2.33", "guest_moves_Å": 1.9, "film's_largest_move_Å": 1.6, "lesser_sites_passed": 4}, {"top_eV": 3.36, "neighbours_at_the_top_Å": "O 1.88, O 2.27, Si 2.35, Si 2.52, O 2.61, C 2.63", "next_site_eV": 1.61, "neighbours_there_Å": "O 1.69, Si 2.33, O 2.34, Si 2.36", "guest_moves_Å": 4.1, "film's_largest_move_Å": 2.2, "lesser_sites_passed": 6}, {"top_eV": 3.56, "neighbours_at_the_top_Å": "O 2.07, C 2.20, Si 2.26, Si 2.31, O 2.37, O 2.59", "next_site_eV": 3.14, "neighbours_there_Å": "O 1.97, C 2.00, Si 2.19, Si 2.37", "guest_moves_Å": 2.4, "film's_largest_move_Å": 1.8, "lesser_sites_passed": 3}], "film's_bonds_changed_at_the_end": {"broken": {"Si–Si": 1, "Si–O": 2, "Si–C": 1}, "made": {"Si–C": 2, "Si–O": 1}}, "lasting_change_in_the_film_eV": 0.0}}, "cell 2": {"search": "11 paths that a learned potential proposed, 309 pulls (80 of them drawing together atoms of the film that had lost a bond) and 14 bands met 167 sites and 38 converged saddles, in 13,413 force calls, of which the last 7,469 gained little or nothing.", "barrier_eV": {"r²SCAN": 3.4, "r²SCAN+rVV10": 3.38, "PBEsol": 3.83, "HSE06": 3.42, "DD-PBE0": 3.21}, "r²SCAN": {"lowest_site": {"film's_bonds_changed": {"broken": {"Si–O": 1, "Si–C": 2}, "made": {"Si–O": 1}}, "neighbours_Å": "O 1.94, C 2.25, C 2.27, Si 2.32, O 2.35, Si 2.47", "guest's_Bader_charge_e": 0.34, "cell's_moment_μB": 1.0, "guest's_Hirshfeld_moment_μB": 0.7, "highest_filled_level": {"over_the_film's_valence_edge_eV": 2.29, "share_on_the_guest": 0.59}, "lowest_empty_level": {"over_the_film's_valence_edge_eV": 3.57, "share_on_the_guest": 0.51}, "film's_strain_energy_eV": 7.34, "atoms_within_3.6_Å_of_the_guest_xyz": "O 0.12 1.35 1.39; C 0.56 -1.73 -1.33; C -2.20 0.27 0.49; Si -1.05 -0.05 -2.06; O 2.26 -0.45 0.45; Si 1.15 1.49 -1.61; Si -1.41 1.84 1.07; Si 2.27 -1.21 -1.07; Si -0.10 -2.87 -0.05; O -1.66 -2.58 0.39; C -0.29 1.50 -2.77; O 0.65 -2.84 1.39; Si -2.80 -1.47 0.77; C 2.61 0.26 -2.30; O -2.66 0.87 -2.16; C -1.67 3.13 -0.41"}, "highest_top": {"distance_from_the_lowest_site_Å": 10.7, "film's_bonds_changed_since_then": {"broken": {"Si–O": 1}, "made": {"Si–O": 1, "Si–C": 2}}, "neighbours_Å": "O 2.11, O 2.18, O 2.41", "guest's_Bader_charge_e": 0.25, "cell's_moment_μB": 3.0, "guest's_Hirshfeld_moment_μB": 2.6, "highest_filled_level": {"over_the_film's_valence_edge_eV": 2.77, "share_on_the_guest": 0.72}, "lowest_empty_level": {"over_the_film's_valence_edge_eV": 4.05, "share_on_the_guest": 0.66}, "film's_strain_energy_eV": 2.38, "atoms_within_3.6_Å_of_the_guest_xyz": "O 1.44 1.55 0.01; O -0.37 -2.12 0.35; O -2.30 -0.55 0.42; Si 0.88 1.66 1.66; Si 1.34 -2.10 0.61; Si -1.67 -1.79 1.34; O -0.58 2.38 1.44; O 2.46 -1.68 -0.53; O 1.55 -1.60 2.15; O 0.85 0.81 3.09; Si 0.53 -0.80 3.17; Si 2.91 2.02 -0.59"}, "hops": [{"top_eV": 2.65, "top_is": "the highest point of a pull or a band, as no saddle converged", "neighbours_at_the_top_Å": "O 1.94, Si 2.28, O 2.63, O 2.70, O 2.75", "next_site_eV": 0.89, "neighbours_there_Å": "O 1.89, C 2.17, Si 2.25, Si 2.52", "guest_moves_Å": 2.7, "film's_largest_move_Å": 1.6, "lesser_sites_passed": 6}, {"top_eV": 2.12, "neighbours_at_the_top_Å": "C 1.82, O 2.19, Si 2.23, Si 2.40, Si 2.42", "next_site_eV": 1.08, "neighbours_there_Å": "C 1.87, Si 2.31, Si 2.31, O 2.36, O 2.58", "guest_moves_Å": 1.3, "film's_largest_move_Å": 1.5}, {"top_eV": 2.88, "neighbours_at_the_top_Å": "C 1.93, O 2.16, Si 2.22, Si 2.26, C 2.53", "next_site_eV": 1.71, "neighbours_there_Å": "O 1.98, C 2.17, C 2.24, Si 2.25, Si 2.29", "guest_moves_Å": 1.3, "film's_largest_move_Å": 1.4}, {"top_eV": 2.86, "neighbours_at_the_top_Å": "C 2.16, Si 2.20, O 2.26, O 2.29, Si 2.40, C 2.56, O 2.76", "next_site_eV": 0.96, "neighbours_there_Å": "O 2.10, O 2.11, C 2.36, O 2.38, Si 2.41, Si 2.44", "guest_moves_Å": 2.2, "film's_largest_move_Å": 1.4, "lesser_sites_passed": 1}, {"top_eV": 2.91, "neighbours_at_the_top_Å": "O 1.83, O 2.08, Si 2.39, Si 2.95", "next_site_eV": 0.98, "neighbours_there_Å": "O 1.68, O 2.21, Si 2.34, Si 2.36", "guest_moves_Å": 3.3, "film's_largest_move_Å": 2.0, "lesser_sites_passed": 6}, {"top_eV": 3.4, "neighbours_at_the_top_Å": "O 2.11, O 2.18, O 2.41", "next_site_eV": 3.02, "neighbours_there_Å": "O 2.18, O 2.18, O 2.28, O 2.33, Si 2.46, Si 2.78", "guest_moves_Å": 4.8, "film's_largest_move_Å": 2.3, "lesser_sites_passed": 12}], "film's_bonds_changed_at_the_end": {"broken": {"Si–O": 1}, "made": {"Si–O": 1, "Si–C": 2}}, "lasting_change_in_the_film_eV": 0.0}}, "cell 3": {"search": "9 paths that a learned potential proposed, 643 pulls (190 of them drawing together atoms of the film that had lost a bond) and 28 bands met 242 sites and 58 converged saddles, in 23,418 force calls, of which the last 7,764 gained little or nothing.", "barrier_eV": {"r²SCAN": 3.86, "r²SCAN+rVV10": 3.84, "PBEsol": 3.68, "HSE06": 3.86, "DD-PBE0": 3.86}, "r²SCAN": {"lowest_site": {"film's_bonds_changed": {"broken": {"Si–C": 2}}, "neighbours_Å": "O 2.11, C 2.13, O 2.15, C 2.15, Si 2.58", "guest's_Bader_charge_e": 1.04, "cell's_moment_μB": 3.0, "guest's_Hirshfeld_moment_μB": 2.44, "highest_filled_level": {"over_the_film's_valence_edge_eV": 1.86, "share_on_the_guest": 0.39}, "lowest_empty_level": {"over_the_film's_valence_edge_eV": 3.81, "share_on_the_guest": 0.66}, "film's_strain_energy_eV": 4.34, "atoms_within_3.6_Å_of_the_guest_xyz": "O 1.77 -0.67 0.93; C 0.29 2.11 0.14; O -0.62 -2.05 0.09; C -2.10 0.02 -0.47; Si 0.59 -0.58 2.44; Si -2.29 -1.71 0.05; Si -0.12 2.09 1.96; O -1.71 1.61 2.02; Si -2.73 1.33 0.74; Si -2.10 0.52 -2.25; O 0.72 1.02 2.88; Si 2.30 -2.12 0.38; Si -0.98 2.83 -1.01; O -1.15 1.87 -2.34; O 1.94 -2.40 -1.17; Si 1.94 2.89 -0.01"}, "highest_top": {"distance_from_the_lowest_site_Å": 9.1, "film's_bonds_changed_since_then": {"made": {"Si–C": 2}}, "neighbours_Å": "O 2.13, O 2.38, Si 2.38, O 2.58", "guest's_Bader_charge_e": 0.25, "cell's_moment_μB": 3.0, "guest's_Hirshfeld_moment_μB": 2.66, "highest_filled_level": {"over_the_film's_valence_edge_eV": 3.36, "share_on_the_guest": 0.72}, "lowest_empty_level": {"over_the_film's_valence_edge_eV": 4.76, "share_on_the_guest": 0.69}, "film's_strain_energy_eV": 2.56, "atoms_within_3.6_Å_of_the_guest_xyz": "O 1.18 -0.88 1.54; O -0.68 -0.25 -2.26; Si -2.18 -0.85 0.42; O -0.14 2.09 -1.50; Si 0.25 1.00 -2.63; O -2.65 0.83 0.60; O 2.25 -1.62 -0.65; O 1.78 0.52 -2.35; O -2.16 -1.77 -1.12; O -1.79 -2.01 1.56; Si 2.30 -1.97 0.93; Si -2.26 -0.72 -2.33; O 0.01 0.68 3.27; Si 0.84 -0.71 3.16; Si 2.54 -0.89 -2.07"}, "hops": [{"top_eV": 1.37, "top_is": "the highest point of a pull or a band, as no saddle converged", "neighbours_at_the_top_Å": "C 2.12, O 2.20, C 2.25, Si 2.39", "next_site_eV": 0.72, "neighbours_there_Å": "C 2.11, C 2.21, Si 2.26, O 2.29", "guest_moves_Å": 0.3, "film's_largest_move_Å": 1.3}, {"top_eV": 3.06, "neighbours_at_the_top_Å": "O 2.10, O 2.17, Si 2.62", "next_site_eV": 1.88, "neighbours_there_Å": "O 1.87, Si 2.33", "guest_moves_Å": 4.1, "film's_largest_move_Å": 2.5, "lesser_sites_passed": 3}, {"top_eV": 2.61, "neighbours_at_the_top_Å": "Si 2.41, O 2.60, O 2.70", "next_site_eV": 1.61, "neighbours_there_Å": "O 1.86, Si 2.34", "guest_moves_Å": 1.8, "film's_largest_move_Å": 0.9}, {"top_eV": 3.23, "neighbours_at_the_top_Å": "O 1.89, Si 2.35, O 2.55, O 2.73", "next_site_eV": 1.9, "neighbours_there_Å": "O 1.92, Si 2.29, O 2.30", "guest_moves_Å": 5.7, "film's_largest_move_Å": 1.2, "lesser_sites_passed": 7}, {"top_eV": 3.24, "top_is": "the highest point of a pull or a band, as no saddle converged", "neighbours_at_the_top_Å": "O 2.01, O 2.04", "next_site_eV": 1.5, "neighbours_there_Å": "O 1.88, O 2.19, Si 2.33", "guest_moves_Å": 1.4, "film's_largest_move_Å": 1.2}, {"top_eV": 3.86, "neighbours_at_the_top_Å": "O 2.13, O 2.38, Si 2.38, O 2.58", "next_site_eV": 3.13, "neighbours_there_Å": "O 1.97, O 2.28, Si 2.31, O 2.54, O 2.77", "guest_moves_Å": 3.3, "film's_largest_move_Å": 1.0, "lesser_sites_passed": 3}], "film's_bonds_changed_at_the_end": {"broken": {"Si–O": 1}, "made": {"Si–C": 2}}, "lasting_change_in_the_film_eV": -2.8}}}, "doubts": ["Some of these results are doubtful; see the notes after them."], "notes_on_the_results": {"doubts": ["The highest top in cell 1 is the highest point of a pull or a band, as no saddle converged, so it's rough.", "At the highest top in cell 2, the state in r²SCAN, r²SCAN+rVV10, HSE06 and DD-PBE0 has a moment of about 3 μB, but the structure was found with 1."]}, "run_times": ["further relaxations at one charge, in r²SCAN at the searches' cutoff, in our DFT code, 3 runs (117 atoms): 196 to 202 s each on one H100.", "a stretch of the search for hops, in r²SCAN at the searches' cutoff, in our DFT code, 9 runs (117 atoms): 52 to 4,246 s each on one H100.", "searches for saddles and their ends with a learned potential, and not DFT, 6 runs (117 atoms): 225 to 582 s each on one shared H100.", "saddles from proposed paths, in r²SCAN at the searches' cutoff, in our DFT code, 3 runs (117 atoms): 861 to 1,315 s each on one H100.", "bands that could complete a lower chain, in r²SCAN at the searches' cutoff, in our DFT code, 3 runs (117 atoms): 51 to 196 s each on one H100.", "single points in r²SCAN, with the search for lower states, in our DFT code, 10 runs (116 to 117 atoms): 134 to 1,186 s each on 8 vCPUs (AMD EPYC 9755).", "single points in r²SCAN, then r²SCAN+rVV10, then PBEsol, with the search for lower states, in our DFT code, 7 runs (117 atoms): 169 to 432 s each on 8 vCPUs (AMD EPYC 9755).", "single points in HSE06, then DD-PBE0, with the search for lower states, in our DFT code, 7 runs (117 atoms): 30 to 41 s each on one H100.", "relaxations of the film with the guest taken out, in r²SCAN at the searches' cutoff, in our DFT code, 3 runs (116 atoms): 200 to 302 s each on 4 vCPUs (AMD EPYC 9755)."]}